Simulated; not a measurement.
{"property": "how strain changes a point defect's energies", "host": "fcc Rh", "formula": "Rh", "defect": "Cu on a site of Rh", "symbol": "Cu_Rh", "method": "Plane-wave PAW DFT, in a supercell of 108 sites with 6×6×6 k-points, Methfessel–Paxton smearing of 0.2 eV and the defect's own symmetry, at 0 K and without vibrations, dispersion or spin–orbit coupling. It started on that site and was rattled and relaxed, and no other site was searched. PBEsol relaxed the atoms to 0.005 eV/Å without strain, and to 0.01 at each strain of the series. r²SCAN and RPBE each moved the atoms again, without strain. Each method has its own lattice and elastic constants, and its cutoff's middle is 390 eV in PBEsol, 450 eV in r²SCAN and 390 eV in RPBE. Each relaxed cell was searched for lower electronic states of that symmetry. A strained one starts from the unstrained structure and magnetic order, so another form may come lower under strain. Dipoles come from the stress less the perfect supercell's, averaged over the defect's own symmetry.", "known_error": "On about 4×4×4 k-points the main method (PBEsol, or RPBE in Fe, Co and Ni) missed 63 measured volumes of solutes and vacancies in elemental metals by just over 25% of their mean size on average, with every clear sign right, which narrowly fails a mark that was set beforehand. It was worst in iron and for both vacancies that were checked, whose contractions came out about twice the measured ones. No compound was checked. The series' departures from straight lines depend on the k-mesh, and are unsure.", "definitions": "Strain and stress are positive in tension. The conventional cell's a lies along x and its b in the plane of x and y, and tensors are listed as xx, yy, zz, yz, xz and xy. The elastic dipole is minus the formation energy's slope in the strain, with the atoms' chemical potentials fixed. The relaxation volume is that energy's slope in the pressure, where 1 Å³ is 6.24 meV/GPa. It's the crystal's change of volume at a fixed number of sites. An atom's listed neighbours are only its nearest, and may leave out bonds that are over about a tenth longer. Under biaxial strain the crystal is a film on the named plane with a free face, and under uniaxial stress a bar along the named direction with free sides, both by linear elasticity.", "notes": [], "host_crystal": {"space_group": "Fm-3m", "a_b_c_Å": {"PBEsol": [3.78, 3.78, 3.78], "r²SCAN": [3.8, 3.8, 3.8], "RPBE": [3.853, 3.853, 3.853]}, "volume_per_atom_Å3": {"PBEsol": 13.5, "r²SCAN": 13.72, "RPBE": 14.3}, "bulk_modulus_GPa": {"PBEsol": 296, "r²SCAN": 282, "RPBE": 239}, "elastic_constants_in_PBEsol_GPa": {"C11": 473, "C12": 208, "C44": 214}}, "structure_in_PBEsol": {"point_group_within_0.04_Å": "m-3m", "in_words": "One Cu has 12 Rh at 2.67 Å, and lies on a site of Rh, which in the perfect crystal has 12 neighbours at a mean 2.67 Å.", "nearest_atoms_Å": ["Cu 0.00 0.00 0.00", "Rh 1.89 1.89 0.00", "Rh 1.89 0.00 1.89", "Rh 1.89 0.00 -1.89", "Rh -1.89 1.89 0.00", "Rh -1.89 -1.89 0.00", "Rh 0.00 -1.89 -1.89", "Rh -1.89 0.00 1.89", "Rh 0.00 1.89 1.89", "Rh 0.00 -1.89 1.89", "Rh 1.89 -1.89 0.00", "Rh -1.89 0.00 -1.89", "Rh 0.00 1.89 -1.89"]}, "Bader_charges_and_volumes_in_PBEsol": "Cu +0.21 e and 10.5 Å³", "elastic_dipole_eV": {"PBEsol": [-2.7, -2.7, -2.7, 0.0, 0.0, 0.0], "r²SCAN": [-2.7, -2.7, -2.7, 0.0, 0.0, 0.0], "RPBE": [-1.9, -1.9, -1.9, 0.0, 0.0, 0.0]}, "relaxation_volume_Å3": {"PBEsol": -1.5, "r²SCAN": -1.5, "RPBE": -1.3}, "slopes_of_the_formation_energy": {"meV_per_%_of_biaxial_strain": {"(1 1 1)": {"PBEsol": 40, "r²SCAN": 39, "RPBE": 28}}, "meV_per_%_of_strain_under_uniaxial_stress": {"[1 0 0]": {"PBEsol": 11, "r²SCAN": 10, "RPBE": 8}}}, "agreement_of_the_methods": "Each of the defect's volumes and slopes has 3 methods. Of the 3 that aren't close to zero, they agree on every sign, and their range is a median 30% of the largest size.", "series_in_PBEsol": {"hydrostatic_pressure": {"volume_change_%": [-1.5, 0.0, 1.5], "pressure_GPa": [4.63, 0.0, -4.26], "defect": {"change_in_formation_energy_meV": [-44, 0, 38], "mean_distance_from_Cu_to_its_12_nearest_Rh_Å": [2.653, 2.668, 2.683]}}, "biaxial_strain_on_(1 1 1)": {"strain_%": [-2.0, -1.0, 0.0, 1.0, 2.0], "stress_GPa": [-14.8, -6.96, 0.0, 6.14, 11.53], "volume_change_per_unit_strain": 1.47, "defect": {"change_in_formation_energy_meV": [-116, -49, 0, 32, 49], "mean_distance_from_Cu_to_its_12_nearest_Rh_Å": [2.639, 2.653, 2.668, 2.683, 2.698]}}, "uniaxial_stress_along_[1 0 0]": {"strain_%": [-1.0, 0.0, 1.0], "stress_GPa": [-3.49, 0.0, 3.43], "volume_change_per_unit_strain": 0.39, "defect": {"change_in_formation_energy_meV": [-14, 0, 7], "mean_distance_from_Cu_to_its_12_nearest_Rh_Å": [2.664, 2.668, 2.672]}}}, "run_times": ["PBEsol relaxation, in the DFT code (108 atoms): 26 s on 32 vCPUs (AMD EPYC).", "PBEsol relaxation and search for lower states of the perfect supercell, in the DFT code (108 atoms): 90 s on 32 vCPUs (AMD EPYC).", "PBEsol relaxation and search for lower states, in the DFT code (108 atoms): 190 s on 32 vCPUs (AMD EPYC).", "PBEsol relaxations and searches for lower states under strain of the perfect supercell, in the DFT code, 3 runs (108 atoms): 235 to 547 s each on 32 vCPUs (AMD EPYC).", "PBEsol relaxations and searches for lower states under strain, in the DFT code, 3 runs (108 atoms): 370 to 902 s each on 32 vCPUs (AMD EPYC).", "r²SCAN relaxation and search for lower states of the perfect supercell, in the DFT code (108 atoms): 166 s on 32 vCPUs (AMD EPYC).", "r²SCAN relaxation and search for lower states, in the DFT code (108 atoms): 350 s on 32 vCPUs (AMD EPYC).", "RPBE relaxation and search for lower states of the perfect supercell, in the DFT code (108 atoms): 82 s on 32 vCPUs (AMD EPYC).", "RPBE relaxation and search for lower states, in the DFT code (108 atoms): 245 s on 32 vCPUs (AMD EPYC)."]}